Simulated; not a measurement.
{"formula": "Sc6RhBi2", "space_group": "P-62m", "property": "a calculation that gave no result", "of": {"calculation": "magnetocrystalline anisotropy", "settings": {"functional": "r2SCAN", "self-consistent": false}}, "method": {"name": "magnetocrystalline anisotropy, for the crystal as relaxed in r²SCAN", "program": "dft"}, "caution": "The crystal's structure or ground state is in some doubt; see the notes after the results.", "structure": {"cell": {"a": 7.816, "c": 3.955}, "sites": [["Sc", "3f", 0.39, 0, 0], ["Sc", "3g", 0.7646, 0, 0.5], ["Rh", "1a", 0, 0, 0], ["Bi", "2d", "1/3", "2/3", 0.5]], "relaxed_in": "r²SCAN", "starting_structure": "a calculated one from the Open Quantum Materials Database"}, "ground_state": {"method": "r²SCAN", "program": "dft", "energy_above_hull_meV_per_atom": 10, "magnetic_order": "ferromagnetic"}, "notes_on_the_results": {"notes": ["The anisotropy is not settled, since the spins' response to spin–orbit coupling could not be solved.", "The remaining notes are on the crystal's structure and ground state.", "DFT often gives a metal weak moments that the real one lacks, so this one's may not be real."]}, "run_times": {"this_calculation": ["r²SCAN single point with force-theorem magnetic anisotropy, stopped by an error (9 atoms, 250 k-points, spin-polarised): 29 s on 16 vCPUs (AMD EPYC)."]}}